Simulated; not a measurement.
{"guest": "H", "face": "Pt(111)", "about": "H on the face and between the atoms under it. That bears on whether it gathers at the face of a growing film of Pt, or is buried in it.", "coverage": "7 H atoms in the cell, or 14.8 on each nm². One goes under the face while the others stay on their sites.", "method": "Plane-wave PAW DFT in VASP 6.6.1, with its usual datasets at 450 eV. rev-vdW-DF2 made the structures, from the proposals of the learned potential PET-MAD. RPBE, BEEF-vdW and r²SCAN+rVV10 are single points on those, with all lengths scaled to each one's own lattice. The face is an ideal one, in a small cell with no other defect, and energies are electronic unless they say otherwise. The slab is Pt42, 11.4 Å thick with its lowest 14 atoms held, in a cell of 0.47 nm² by 24.9 Å. Its k-mesh is 3×3 for structures and 5×5 for energies, which are extrapolated from a Gaussian smearing of 0.2 eV, and have a dipole correction. The slab's runs have no spin, and each state was tested for a magnet from one start in rev-vdW-DF2. Against rev-vdW-DF2's, lengths are +1.0% in RPBE, +1.1% in BEEF-vdW, -0.4% in r²SCAN+rVV10. A depth is measured from the surface that a ball of radius 4 Å traces as it rolls over the film's nuclei. An atom is on the face where that is negative, shallow down to 2.15 Å, and deep from there to 4.3 Å.", "search": "PET-MAD relaxed 64 layers on the lone atom's sites, and DFT 3 of them. The layer is the lowest whose atoms all stay apart and on the face. The atom that goes under is PET-MAD's most weakly bound, among those whose removal moves no other by over 0.9 Å, if there are any. PET-MAD relaxed 480 starts of that atom, on the face and under it, and found 59 minima that leave the other atoms on their sites. DFT relaxed the lowest few of each zone, and also started in up to three shallow holes where PET-MAD has no minimum. A zone's state is the lowest that ended there. Any structure in which whole planes of the film had slid was set aside, even if lower, since these values are for the unfaulted film. PET-MAD then tried 96 bands between near minima, and 48 pushes of the atom. A top is the highest saddle that DFT converged on the lowest route that was found between two states, and was followed down on both sides. A route may begin at any site on the face whose depth is less than −0.8 Å, since moves along the face are taken to be easier. A lower state or route may exist, and a hop this near the face needn't have the bulk's barrier.", "known_errors": ["Our check against measurements, mostly quoted ones, had only lone atoms in pure metals, with no halogen and only two on a lattice site. It added the interstitials' zero-point energies. For the deepest H's energy against the enthalpy of solution in the bulk, in 14 cases (H), rev-vdW-DF2 was off by a mean 0.11 eV (24% of their mean size), and by 21% in the changes between them, which met our mark. The first figure is 42% in RPBE, 52% in BEEF-vdW and 23% in r²SCAN+rVV10. For the face's state against the deepest, beside the enthalpy of segregation, in 15 cases (C, S, Si and H), rev-vdW-DF2 was off by a mean 0.29 eV (23% of their mean size), and by 56% in the changes between them, which missed our mark. The first figure is 25% in RPBE, 25% in BEEF-vdW and 30% in r²SCAN+rVV10. Those on a lattice site were off by 0.70 eV (50%) and 0.75 eV (79%), against measurements that we had marked beforehand as weak.", "For the barriers against measured ones, most of which are of diffusion in the bulk and were set beside the inner hop's, in 15 cases (C, H, N and O), rev-vdW-DF2 was off by a mean 0.24 eV (18% of their mean size), and by 34% in the changes between them, which missed our mark. The first figure is 17% in RPBE, 19% in BEEF-vdW and 19% in r²SCAN+rVV10.", "In random samples, the differences between a case's states and tops moved by a mean 0.01 eV (1% of their mean size) and at most 0.10 eV, in 174 cases, with two more k-points each way in rev-vdW-DF2. Lone atoms' formation energies then moved by a mean 0.01 eV (1% of their mean size) and at most 0.14 eV, in 171 cases. The Bader charges' grid wasn't tested.", "Our DFT code, a second code with its own datasets, differed on the energies between states and tops by a mean 0.02 eV (1% of their mean size) and at most 0.14 eV, in 122 cases, and in r²SCAN+rVV10 by a mean 0.02 eV (1% of their mean size) and at most 0.15 eV, in 122 cases. It didn't repeat the formation energies.", "On lattice sites, a larger slab moved those differences in rev-vdW-DF2 by a mean 0.11 eV (13% of their mean size) and at most 0.53 eV, in 18 cases, and the formation energies by a mean 0.09 eV (5% of their mean size) and at most 0.59 eV, in 20 cases.", "Between the atoms, a larger slab moved those differences in rev-vdW-DF2 by a mean 0.08 eV (4% of their mean size) and at most 0.37 eV, in 9 cases, and the formation energies by a mean 0.05 eV (4% of their mean size) and at most 0.20 eV, in 9 cases.", "With three times the starts, on the same potential, 1 of 119 states and 1 of 15 tops were new or over 0.05 eV lower."], "states": {"on the face": {"mean_formation_energy_eV": {"from": "½ H2, in the gas", "rev-vdW-DF2": -0.39, "RPBE": -0.27, "BEEF-vdW": -0.19, "r²SCAN+rVV10": -0.49, "range": "0.30 eV, 90% of their mean size", "signs": "agree"}, "in_rev-vdW-DF2": {"depth_Å": -1.24, "height_over_the_clean_face's_outermost_atoms_Å": 1.02, "nearest_neighbours_Å": {"Pt": [1.86, 1.86, 1.86]}, "nearest_other_guest_Å": 2.79, "bader_charge_e": -0.01, "largest_move_of_a_film_atom_Å": 0.09, "strain_energy_of_the_film_without_its_guests_on_the_structures_mesh_eV": 0.08, "wavenumbers_cm-1": "622 627 1129", "it_and_its_neighbours_Å": "H 0.00 0.00 1.02; Pt 1.05 1.22 0.08; Pt 0.53 -1.52 0.08; Pt -1.58 0.30 0.08; H -0.53 -2.74 1.02; H -2.11 1.83 1.02; H -2.64 -0.91 1.02; H 0.53 2.74 1.02; H 2.11 -1.83 1.01; H 2.64 0.92 1.02"}}, "shallow": {"energy_over_that_on_the_face_eV": {"rev-vdW-DF2": 0.65, "RPBE": 0.6, "BEEF-vdW": 0.6, "r²SCAN+rVV10": 0.68, "range": "0.08 eV, 13% of their mean size", "signs": "agree"}, "in_rev-vdW-DF2": {"depth_Å": 1.66, "height_over_the_clean_face's_outermost_atoms_Å": -1.4, "nearest_neighbours_Å": {"Pt": [1.85, 1.87, 1.87, 1.87]}, "nearest_other_guest_Å": 3.06, "bader_charge_e": 0.02, "largest_move_of_a_film_atom_Å": 0.44, "strain_energy_of_the_film_without_its_guests_on_the_structures_mesh_eV": 0.53, "wavenumbers_cm-1": "654 663 894", "it_and_its_neighbours_Å": "H 0.00 0.00 -1.40; Pt 0.00 0.00 0.44; Pt 1.09 1.24 -2.28; Pt 0.53 -1.57 -2.28; Pt -1.62 0.32 -2.28; H -0.53 1.64 1.12; H 1.69 -0.36 1.12; H 1.09 -3.03 1.02; H -3.17 0.57 1.02; H 2.08 2.46 1.02; H -1.16 -1.28 1.12"}}, "deep": {"energy_over_that_on_the_face_eV": {"rev-vdW-DF2": 0.8, "RPBE": 0.72, "BEEF-vdW": 0.71, "r²SCAN+rVV10": 0.81, "range": "0.10 eV, 13% of their mean size", "signs": "agree"}, "in_rev-vdW-DF2": {"depth_Å": 2.64, "height_over_the_clean_face's_outermost_atoms_Å": -2.84, "nearest_neighbours_Å": {"Pt": [1.81, 1.81, 1.82, 1.82]}, "nearest_other_guest_Å": 3.9, "bader_charge_e": -0.02, "largest_move_of_a_film_atom_Å": 0.18, "strain_energy_of_the_film_without_its_guests_on_the_structures_mesh_eV": 0.42, "wavenumbers_cm-1": "923 944 958", "it_and_its_neighbours_Å": "H 0.00 0.00 -2.84; Pt -0.56 1.59 -2.19; Pt 1.67 -0.33 -2.21; Pt -1.12 -1.29 -2.22; Pt 0.00 -0.02 -4.66; H 2.66 0.94 1.05; H -2.62 -0.96 1.07; H 0.56 2.75 1.08; H 0.01 -0.05 1.06; H -2.15 1.83 1.06; H 2.05 -1.84 1.08"}}}, "barriers": {"rates": "By transition-state theory for one atom, at kT/h over the highest in free energy of the top and the two states, with no tunnelling or count of equivalent paths. Only that atom vibrates, harmonically and as in rev-vdW-DF2, with modes under 50 cm⁻¹ raised to that. At a top it has the two modes across its own motion.", "°C": [200, 300, 400], "from the face to the shallow state": {"route": "PET-MAD's route has 3 saddles, of which DFT tried the highest 3. DFT tried the tops of 2 routes.", "inward": {"barrier_eV": {"rev-vdW-DF2": 0.9, "RPBE": 0.84, "BEEF-vdW": 0.82, "r²SCAN+rVV10": 0.94, "range": "0.12 eV, 14% of their mean size"}, "rev-vdW-DF2_zero_point_change_to_the_top_eV": 0.01, "rev-vdW-DF2_prefactor_at_300_°C_per_s": "7.6e+12", "log10_rate_constant_per_s": {"rev-vdW-DF2": [3.1, 4.9, 6.1], "RPBE": [3.8, 5.4, 6.5], "BEEF-vdW": [4.0, 5.5, 6.7], "r²SCAN+rVV10": [2.7, 4.5, 5.7], "range": [1.3, 1.0, 1.0]}}, "outward": {"barrier_eV": {"rev-vdW-DF2": 0.25, "RPBE": 0.24, "BEEF-vdW": 0.22, "r²SCAN+rVV10": 0.27, "range": "0.05 eV, 20% of their mean size"}, "rev-vdW-DF2_zero_point_change_to_the_top_eV": 0.02, "rev-vdW-DF2_prefactor_at_300_°C_per_s": "7.6e+12", "log10_rate_constant_per_s": {"rev-vdW-DF2": [10.0, 10.5, 10.9], "RPBE": [10.0, 10.5, 10.9], "BEEF-vdW": [10.3, 10.8, 11.1], "r²SCAN+rVV10": [9.8, 10.3, 10.7], "range": [0.5, 0.5, 0.4]}}, "top_in_rev-vdW-DF2": {"depth_Å": -0.12, "height_over_the_clean_face's_outermost_atoms_Å": -0.16, "nearest_neighbours_Å": {"Pt": [1.74, 1.76, 1.78, 2.17]}, "nearest_other_guest_Å": 2.44, "bader_charge_e": -0.03, "largest_move_of_a_film_atom_Å": 0.36, "strain_energy_of_the_film_without_its_guests_on_the_structures_mesh_eV": 0.61, "wavenumbers_cm-1": "1229 1340", "it_and_its_neighbours_Å": "H 0.00 0.00 -0.16; Pt -0.53 1.59 0.33; Pt 1.71 -0.39 -0.11; Pt -1.09 -1.38 0.08; Pt 0.04 -0.08 -2.33; H 0.96 1.85 1.30; H -3.51 -0.89 1.27; H -1.16 3.33 1.11; H -1.75 0.81 1.34; H 3.27 1.62 1.25; H 0.09 -2.08 1.18"}, "minima_on_its_two_sides_in_rev-vdW-DF2": {"outer": {"is": "on the face", "depth_Å": -1.19, "eV_against_the_top_on_the_structures_mesh": -0.44}, "inner": {"is": "shallow", "depth_Å": 0.48, "eV_against_the_top_on_the_structures_mesh": -0.14}}}, "from the shallow state to the deep state": {"route": "PET-MAD's route has 4 saddles, of which DFT tried the highest 4. DFT tried the tops of 2 routes.", "inward": {"barrier_eV": {"rev-vdW-DF2": 0.22, "RPBE": 0.19, "BEEF-vdW": 0.17, "r²SCAN+rVV10": 0.21, "range": "0.05 eV, 25% of their mean size"}, "rev-vdW-DF2_zero_point_change_to_the_top_eV": 0.03, "rev-vdW-DF2_prefactor_at_300_°C_per_s": "7.5e+12", "log10_rate_constant_per_s": {"rev-vdW-DF2": [10.2, 10.6, 11.0], "RPBE": [10.5, 10.9, 11.2], "BEEF-vdW": [10.7, 11.1, 11.4], "r²SCAN+rVV10": [10.3, 10.8, 11.1], "range": [0.5, 0.5, 0.4]}}, "outward": {"barrier_eV": {"rev-vdW-DF2": 0.07, "RPBE": 0.07, "BEEF-vdW": 0.06, "r²SCAN+rVV10": 0.08, "range": "0.02 eV, of values near zero"}, "rev-vdW-DF2_zero_point_change_to_the_top_eV": -0.01, "rev-vdW-DF2_prefactor_at_300_°C_per_s": "9.5e+12", "log10_rate_constant_per_s": {"rev-vdW-DF2": [12.2, 12.4, 12.5], "RPBE": [12.3, 12.4, 12.6], "BEEF-vdW": [12.4, 12.5, 12.6], "r²SCAN+rVV10": [12.2, 12.4, 12.5], "range": [0.2, 0.1, 0.1]}}, "top_in_rev-vdW-DF2": {"depth_Å": 2.06, "height_over_the_clean_face's_outermost_atoms_Å": -2.28, "nearest_neighbours_Å": {"Pt": [1.73, 1.73, 1.73]}, "nearest_other_guest_Å": 3.32, "bader_charge_e": -0.01, "largest_move_of_a_film_atom_Å": 0.17, "strain_energy_of_the_film_without_its_guests_on_the_structures_mesh_eV": 0.45, "wavenumbers_cm-1": "1356 1361", "it_and_its_neighbours_Å": "H 0.00 0.00 -2.28; Pt -0.57 1.64 -2.24; Pt 1.70 -0.32 -2.26; Pt -1.14 -1.31 -2.26; H 2.66 0.95 1.04; H -2.61 -0.96 1.06; H 0.55 2.76 1.06; H 0.01 -0.04 1.04; H -2.15 1.83 1.04; H 2.05 -1.83 1.06"}, "minima_on_its_two_sides_in_rev-vdW-DF2": {"outer": {"is": "shallow", "depth_Å": 1.44, "eV_against_the_top_on_the_structures_mesh": -0.11}, "inner": {"is": "deep", "depth_Å": 2.66, "eV_against_the_top_on_the_structures_mesh": -0.08}}}}, "run_times": ["rev-vdW-DF2 single points on a crystal at several volumes in VASP (1 atoms): 353 s on 16 vCPUs (Intel Xeon).", "RPBE single points on a crystal at several volumes in VASP (1 atoms): 21 s on 16 vCPUs (AMD EPYC).", "BEEF-vdW single points on a crystal at several volumes in VASP (1 atoms): 467 s on 16 vCPUs (AMD EPYC).", "r²SCAN+rVV10 single points on a crystal at several volumes in VASP (1 atoms): 132 s on 16 vCPUs (AMD EPYC).", "a search with the learned potential PET-MAD, 9 runs (42 to 49 atoms): 13 to 2,864 s each on 16 vCPUs (AMD EPYC, Intel Xeon).", "rev-vdW-DF2 relaxation of a slab in VASP, with the learned potential PET-MAD choosing the steps, 18 runs (42 to 49 atoms): 313 to 802 s each on 16 vCPUs (AMD EPYC, Intel Xeon).", "rev-vdW-DF2 single point on a slab in VASP, with Bader's charges by critic2, 9 runs (42 to 49 atoms): 352 to 604 s each on 16 vCPUs (AMD EPYC, Intel Xeon).", "RPBE, BEEF-vdW and r²SCAN+rVV10 single points on a slab in VASP, 6 runs (42 to 49 atoms): 1,958 to 3,371 s each on 16 vCPUs (AMD EPYC).", "rev-vdW-DF2 test for spin in VASP (42 atoms): 726 s on 16 vCPUs (Intel Xeon).", "rev-vdW-DF2 test for spin, force constants of a guest, and single point without it in VASP, 5 runs (49 atoms): 1,180 to 2,225 s each on 16 vCPUs (AMD EPYC, Intel Xeon).", "rev-vdW-DF2 search for a saddle in VASP, with the learned potential PET-MAD choosing the steps, 9 runs (49 atoms): 605 to 1,189 s each on 16 vCPUs (AMD EPYC, Intel Xeon).", "rev-vdW-DF2 band between two minima in VASP, with the learned potential PET-MAD choosing the steps (49 atoms): 544 s on 32 vCPUs (AMD EPYC).", "rev-vdW-DF2 relaxations from a saddle's two sides in VASP, with the learned potential PET-MAD choosing the steps, 2 runs (49 atoms): 921 to 1,822 s each on 16 vCPUs (AMD EPYC, Intel Xeon).", "rev-vdW-DF2 relaxation of a molecule, and its single points in four functionals, in VASP (2 atoms): 132 s on 16 vCPUs (AMD EPYC)."]}